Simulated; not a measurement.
{"film": "hydrogenated amorphous silicon carbide (SiC:H) with 42% H", "gas": "CH₃OH", "bond": "Si–CH₃", "reaction": "Si–CH₃ + CH₃OH → Si–OCH₃ + CH₄", "method": "Plane-wave PAW DFT in VASP 6.6.1, at Γ, in fixed periodic cells with one molecule and no spin. The learned potential PET-MAD, with D3(BJ), proposed paths from each bond's roomiest sides, chose the bonds that DFT repeats, and chose the optimiser's steps. r²SCAN+rVV10 converged every minimum and saddle on its own forces at 400 eV, and relaxed down both sides of each saddle. Vibrations, and the energies that an outcome or a doubt quotes, are also at those settings. The other energies are single points at those structures, at 600 eV and with harder PAW datasets for most non-metals, in r²SCAN+rVV10, r²SCAN, rev-vdW-DF2 and PBE0-D3(BJ), of which the last three may prefer other structures. The top and the products were also tried as a triplet and with opposed spins, in r²SCAN+rVV10.", "cells": "The film is modelled by 5 periodic cells, with no surface, which were chosen from 12 for a low energy and a wide gap. Each was built from chosen groups, with no dangling bond, by Wooten, Winer and Weaire's bond switching on our own rough springs, at a chosen 1.95 g/cm³, so its chemistry is assumed, and a deposited film has more defects. The learned potential PET-MAD-S 1.6 then relaxed each, with or without a brief anneal, and kept whichever of 70 or more local disturbances lowered it, and r²SCAN+rVV10 relaxed it to zero stress. This record uses 5 of them, with their atoms relaxed again in VASP.", "atoms_in_a_cell": {"Si": 40, "C": 44, "H": 60}, "check_against_measurements": "These reactions missed our check against the literature, which is thin, and covers only H₂O and H₂ at Si–O, Ge–O, Si–Si and Si–N. With zero-point energies, r²SCAN+rVV10's lowest energies of reaction were 0.5 to 1.6 eV under four measured enthalpies, in silica, a sodium silicate and amorphous silicon, with one sign right. That mean error of 1.1 eV, or 530% of their size, misses both our first mark of 35% and the looser 0.3 eV that replaced it. Looking afterwards, we found each measured value between our lowest and typical ones, so these quickly made cells' most strained bonds are probably weaker than those that such measurements see. Only two of three measured orders were right, as H₂ came out harder to free from silicon than from its nitride. Two barriers met their mark of 25% on average, which says little: H₂'s release from silicon was 36% too high, and SiO₂'s typical barrier for H₂O matched a value that a model only extrapolates from the growth of cracks.", "known_errors": "In 14 such reactions of small molecules, all four functionals put the top too low against CCSD(T), by 0.16 to 0.23 eV on average (12 to 18%). So their agreement doesn't bound the error, and a rate may be 10³ to 10⁴ times too high at 25 °C, though tunnelling would raise the true one. Their energies of reaction were 0.03 to 0.05 eV off (4 to 8%). At 26 bonds in films, none of them a sulphide or selenide, our second DFT code agreed in r²SCAN+rVV10 to about 0.01 eV (1 to 2%). So did a 2×2×2 mesh, but for In₂O₃ and silicon's Si–Si, where it was 0.05 to 0.08 eV higher (3 to 13%). The search can miss the molecule's lowest pose near a bond, which leaves a barrier too low. The rest is by the learned potential. In a cell twice as wide, tops moved by 0.05 eV on average (3%) and products by 0.08 eV (13%), mostly down. The choice of random bonds leaves a typical value unsure by about 0.2 eV (11% of a top, and 27% of an energy of reaction), and a lowest value depends on these cells' few most strained bonds. In eight cases of silicon's compounds with no metal, a search with twice the effort moved no lowest or median top or energy of reaction by over 0.07 eV (7% of their mean size).", "definitions": "The molecule H–Y splits across one of the film's bonds M–X, to give M–Y and X–H. Here M is Si, X is C, and Y is the molecule's O. Energies over the free gas include the strain of making room in a cell of fixed volume, which a surface would spare, and which can outweigh the bonds' own energies in a dense film or for a large molecule. The molecule reacts alone, inside the film. A second molecule, a surface, a charge or a radical can lower the barrier greatly. Other reactions, as where H goes to an atom that isn't bonded to M, weren't searched, and may be easier or end lower. These products too may lie lower once they have moved further apart. The top is the path's highest saddle, and the barrier counts from the lowest minimum found before it, which is usually the intact molecule near the bond or bound to M. Its way through the film to that minimum isn't included, and may be the slower step. The potential also proposed other forms of the molecule and of the products near the path's two ends, and the ways between those and the path weren't followed. The energy of reaction is that of the products' lowest form found, with the molecule that leaves taken to the gas. Where the film relaxed lower once the gas was taken away, energies count from that. Rates are for one bond, by harmonic transition-state theory, with no tunnelling or back reaction. Only the molecule, M, X and X's own H vibrate, none more softly than 60 cm⁻¹. A prefactor goes with the barrier as given, and so holds the zero-point term. The rate at 1 bar is the rate once there times the chance that a molecule is there, in equilibrium with an ideal gas, and free energies have each gas at 1 bar. The film needn't last at these temperatures.", "search": "The cells have 10 such bonds. The potential searched 10 at random. At the random ones it found a saddle at 10. Those counts aren't DFT's.", "summary_eV": {"the lowest top over the free gas": {"r²SCAN+rVV10": 1.6, "r²SCAN": 2.04, "rev-vdW-DF2": 1.61, "PBE0-D3(BJ)": 1.65}, "the barrier at the bond with the lowest top": {"r²SCAN+rVV10": 1.5, "r²SCAN": 1.51, "rev-vdW-DF2": 1.39, "PBE0-D3(BJ)": 1.59}, "the lowest energy of reaction": {"r²SCAN+rVV10": -1.48, "r²SCAN": -1.39, "rev-vdW-DF2": -1.39, "PBE0-D3(BJ)": -1.35}, "a typical top over the free gas": {"r²SCAN+rVV10": 2.57, "r²SCAN": 3.0, "rev-vdW-DF2": 2.57, "PBE0-D3(BJ)": 2.64, "note": "It's over 3 bonds."}, "a typical barrier": {"r²SCAN+rVV10": 2.25, "r²SCAN": 2.26, "rev-vdW-DF2": 2.08, "PBE0-D3(BJ)": 2.36, "note": "It's over 3 bonds."}, "a typical energy of reaction": {"r²SCAN+rVV10": -1.27, "r²SCAN": -1.18, "rev-vdW-DF2": -1.16, "PBE0-D3(BJ)": -1.16, "note": "It's over 3 bonds."}}, "methods_agree_on": {"the sign of the lowest energy of reaction": true, "the sign of a typical energy of reaction": true, "the order of the bonds' tops": true, "the order of their energies of reaction": true}, "bonds": [{"cell": 1, "atoms_M_and_X": [11, 83], "chosen_for": "a low top", "outcome": "The path has one saddle.", "over_the_free_gas_and_the_bare_film_eV": {"before the top": {"r²SCAN+rVV10": 0.09, "r²SCAN": 0.54, "rev-vdW-DF2": 0.22, "PBE0-D3(BJ)": 0.06}, "top": {"r²SCAN+rVV10": 1.6, "r²SCAN": 2.04, "rev-vdW-DF2": 1.61, "PBE0-D3(BJ)": 1.65}, "products": {"r²SCAN+rVV10": -1.3, "r²SCAN": -1.19, "rev-vdW-DF2": -1.19, "PBE0-D3(BJ)": -1.17}}, "barrier_eV": {"r²SCAN+rVV10": 1.5, "r²SCAN": 1.51, "rev-vdW-DF2": 1.39, "PBE0-D3(BJ)": 1.59}, "r²SCAN+rVV10": {"zero-point_energies_to_add_eV": {"before the top": 0.09, "top": -0.08, "products": 0.0}, "top's_imaginary_wavenumber_with_the_rest_of_the_film_held_per_cm": 1226, "bare_film": {"M's_neighbours_Å": "C 1.85, C 1.86, C 1.89, C 1.90", "X's_neighbours_Å": "H 1.09, H 1.09, H 1.10, Si 1.85", "angles_at_X_from_M_degrees": [105, 111, 116], "distances_Å": {"M–X": 1.85}, "Bader_charges": {"M": 2.78, "X": -0.76}, "gap_at_Γ_eV": {"r²SCAN+rVV10": 3.16, "PBE0-D3(BJ)": 4.57}}, "before the top": {"distances_Å": {"M–X": 1.85, "M–Y": 3.6, "Y–H": 0.97, "X–H": 3.88}, "Bader_charges": {"M": 2.77, "X": -0.78, "Y": -1.2, "H": 0.61}, "Y's_neighbours_Å": "H 0.97, C 1.41", "gap_at_Γ_eV": {"r²SCAN+rVV10": 3.17, "PBE0-D3(BJ)": 4.58}}, "top": {"distances_Å": {"M–X": 2.12, "M–Y": 1.9, "Y–H": 1.18, "X–H": 1.41}, "Bader_charges": {"M": 2.81, "X": -0.64, "Y": -1.31, "H": 0.5}, "gap_at_Γ_eV": {"r²SCAN+rVV10": 3.14, "PBE0-D3(BJ)": 4.54}}, "products": {"distances_Å": {"M–Y": 1.66}, "Bader_charges": {"M": 2.9, "Y": -1.39}, "Y's_neighbours_Å": "C 1.43, Si 1.66", "gap_at_Γ_eV": {"r²SCAN+rVV10": 3.14, "PBE0-D3(BJ)": 4.56}}, "atoms_about_M_at_the_top_Å": "Si(M) 0.00 0.00 0.00; C 0.59 1.73 -0.38; O(Y) -0.48 -0.37 -1.80; H(H) 0.64 -0.72 -1.66; C -1.82 -0.14 0.64; C 0.50 -0.61 1.79; C(X) 1.53 -1.28 -0.73; H 1.59 1.68 -0.83; H -0.05 2.17 -1.15; H 2.34 -0.82 -0.17; H 1.26 -2.24 -0.27; Si -1.17 -1.54 1.75; H 1.43 -1.17 1.88; C -1.28 0.43 -2.65; H 2.00 -1.55 -1.68; H -1.96 -1.71 -1.83; H -2.27 0.55 -2.20; H -0.83 1.41 -2.81; H -0.15 -2.38 -2.84; H -1.39 -0.07 -3.62; H 3.86 -0.12 0.50; H 2.39 -3.43 1.03; H 2.13 -1.85 -3.32", "rates": {"25 °C": {"log10_prefactor_per_s": 15.2, "log10_rate_once_there_per_s": -10.2, "log10_rate_at_1_bar_per_s": -22.3, "its_range_over_the_methods": [-29.9, -22.3], "free_energy_of_reaction_eV": -1.17}, "400 °C": {"log10_prefactor_per_s": 13.8, "log10_rate_once_there_per_s": 2.5, "log10_rate_at_1_bar_per_s": -7.8, "its_range_over_the_methods": [-11.2, -7.8], "free_energy_of_reaction_eV": -1.01}, "900 °C": {"log10_prefactor_per_s": 13.4, "log10_rate_once_there_per_s": 6.9, "log10_rate_at_1_bar_per_s": -2.6, "its_range_over_the_methods": [-4.6, -2.6], "free_energy_of_reaction_eV": -0.8}}}}, {"cell": 2, "atoms_M_and_X": [3, 84], "chosen_for": "being typical", "outcome": "The path has one saddle. The barrier counts from another minimum of the molecule's, which lies 0.32 eV under the path's start.", "over_the_free_gas_and_the_bare_film_eV": {"before the top": {"r²SCAN+rVV10": 0.34, "r²SCAN": 0.77, "rev-vdW-DF2": 0.53, "PBE0-D3(BJ)": 0.31}, "top": {"r²SCAN+rVV10": 2.28, "r²SCAN": 2.71, "rev-vdW-DF2": 2.31, "PBE0-D3(BJ)": 2.34}, "products": {"r²SCAN+rVV10": -1.33, "r²SCAN": -1.24, "rev-vdW-DF2": -1.22, "PBE0-D3(BJ)": -1.23}}, "barrier_eV": {"r²SCAN+rVV10": 1.94, "r²SCAN": 1.94, "rev-vdW-DF2": 1.78, "PBE0-D3(BJ)": 2.03}, "r²SCAN+rVV10": {"zero-point_energies_to_add_eV": {"before the top": 0.11, "top": -0.04, "products": -0.01}, "top's_imaginary_wavenumber_with_the_rest_of_the_film_held_per_cm": 921, "bare_film": {"M's_neighbours_Å": "C 1.86, C 1.88, C 1.88, C 1.90", "X's_neighbours_Å": "H 1.09, H 1.10, H 1.10, Si 1.88", "angles_at_X_from_M_degrees": [106, 108, 120], "distances_Å": {"M–X": 1.88}, "Bader_charges": {"M": 2.78, "X": -0.73}, "gap_at_Γ_eV": {"r²SCAN+rVV10": 3.07, "PBE0-D3(BJ)": 4.47}}, "before the top": {"distances_Å": {"M–X": 1.88, "M–Y": 4.3, "Y–H": 0.98, "X–H": 2.9}, "Bader_charges": {"M": 2.78, "X": -0.76, "Y": -1.19, "H": 0.6}, "Y's_neighbours_Å": "H 0.98, C 1.41", "gap_at_Γ_eV": {"r²SCAN+rVV10": 3.07, "PBE0-D3(BJ)": 4.46}}, "top": {"distances_Å": {"M–X": 2.34, "M–Y": 1.86, "Y–H": 1.07, "X–H": 1.53}, "Bader_charges": {"M": 2.77, "X": -0.52, "Y": -1.33, "H": 0.59}, "gap_at_Γ_eV": {"r²SCAN+rVV10": 3.06, "PBE0-D3(BJ)": 4.44}}, "products": {"distances_Å": {"M–Y": 1.66}, "Bader_charges": {"M": 2.92, "Y": -1.4}, "Y's_neighbours_Å": "C 1.42, Si 1.66", "gap_at_Γ_eV": {"r²SCAN+rVV10": 3.05, "PBE0-D3(BJ)": 4.46}}, "atoms_about_M_at_the_top_Å": "Si(M) 0.00 0.00 0.00; C 0.92 0.08 -1.61; O(Y) 1.10 -0.38 1.45; C 0.05 1.83 0.62; C -1.91 -0.33 -0.13; H(H) 1.05 -1.40 1.15; C(X) 0.60 -2.26 -0.04; H 1.63 -0.75 -1.72; H 1.09 2.07 0.88; H -0.50 1.91 1.57; H 0.34 -2.33 -1.10; Si -2.29 -1.13 1.54; H 1.69 -2.47 -0.03; C 1.54 0.26 2.66; H 0.10 -3.10 0.45; H -0.41 -0.48 3.10; H 3.07 0.90 0.12; H 0.76 0.93 3.03; H -2.04 -2.55 1.23; H 2.44 0.84 2.46; H -1.65 -3.02 -0.94; H 1.74 -0.52 3.39; H -0.46 -3.45 2.10; H 2.85 -2.46 2.92; H 1.66 -4.05 -2.16; H 1.58 -4.90 -0.65", "rates": {"25 °C": {"log10_prefactor_per_s": 15.4, "log10_rate_once_there_per_s": -17.4, "log10_rate_at_1_bar_per_s": -34.5, "its_range_over_the_methods": [-41.8, -34.5], "free_energy_of_reaction_eV": -1.23}, "400 °C": {"log10_prefactor_per_s": 14.2, "log10_rate_once_there_per_s": -0.3, "log10_rate_at_1_bar_per_s": -13.3, "its_range_over_the_methods": [-16.5, -13.3], "free_energy_of_reaction_eV": -1.11}, "900 °C": {"log10_prefactor_per_s": 13.8, "log10_rate_once_there_per_s": 5.5, "log10_rate_at_1_bar_per_s": -5.9, "its_range_over_the_methods": [-7.7, -5.9], "free_energy_of_reaction_eV": -0.94}}}}, {"cell": 3, "atoms_M_and_X": [9, 83], "chosen_for": "a low top", "outcome": "The path has one saddle. The barrier counts from another minimum of the molecule's, which lies 0.64 eV under the path's start.", "over_the_free_gas_and_the_bare_film_eV": {"before the top": {"r²SCAN+rVV10": -0.13, "r²SCAN": 0.27, "rev-vdW-DF2": 0.0, "PBE0-D3(BJ)": -0.12}, "top": {"r²SCAN+rVV10": 1.64, "r²SCAN": 2.05, "rev-vdW-DF2": 1.65, "PBE0-D3(BJ)": 1.74}, "products": {"r²SCAN+rVV10": -1.21, "r²SCAN": -1.13, "rev-vdW-DF2": -1.13, "PBE0-D3(BJ)": -1.1}}, "barrier_eV": {"r²SCAN+rVV10": 1.77, "r²SCAN": 1.78, "rev-vdW-DF2": 1.65, "PBE0-D3(BJ)": 1.86}, "r²SCAN+rVV10": {"zero-point_energies_to_add_eV": {"before the top": 0.07, "top": -0.07, "products": -0.02}, "top's_imaginary_wavenumber_with_the_rest_of_the_film_held_per_cm": 1032, "bare_film": {"M's_neighbours_Å": "H 1.50, C 1.87, C 1.91, C 1.91", "X's_neighbours_Å": "H 1.09, H 1.10, H 1.10, Si 1.87", "angles_at_X_from_M_degrees": [107, 112, 114], "distances_Å": {"M–X": 1.87}, "Bader_charges": {"M": 2.7, "X": -0.74}, "gap_at_Γ_eV": {"r²SCAN+rVV10": 2.92, "PBE0-D3(BJ)": 4.32}}, "before the top": {"distances_Å": {"M–X": 1.86, "M–Y": 3.73, "Y–H": 0.97, "X–H": 3.31}, "Bader_charges": {"M": 2.7, "X": -0.75, "Y": -1.18, "H": 0.6}, "Y's_neighbours_Å": "H 0.97, C 1.42", "gap_at_Γ_eV": {"r²SCAN+rVV10": 2.92, "PBE0-D3(BJ)": 4.32}}, "top": {"distances_Å": {"M–X": 2.22, "M–Y": 1.92, "Y–H": 1.16, "X–H": 1.43}, "Bader_charges": {"M": 2.73, "X": -0.59, "Y": -1.3, "H": 0.51}, "gap_at_Γ_eV": {"r²SCAN+rVV10": 2.89, "PBE0-D3(BJ)": 4.29}}, "products": {"distances_Å": {"M–Y": 1.65}, "Bader_charges": {"M": 2.84, "Y": -1.38}, "Y's_neighbours_Å": "C 1.42, Si 1.65", "gap_at_Γ_eV": {"r²SCAN+rVV10": 2.93, "PBE0-D3(BJ)": 4.33}}, "atoms_about_M_at_the_top_Å": "Si(M) 0.00 0.00 0.00; H 1.20 -0.90 -0.12; H(H) 0.32 1.73 0.69; C -0.55 0.47 -1.75; O(Y) -0.79 1.50 0.90; C -1.12 -1.36 0.84; C(X) 1.67 1.44 0.30; H 0.22 0.13 -2.45; H 2.09 1.17 -0.67; H -0.60 1.56 -1.84; H 2.28 1.02 1.11; Si -1.00 -2.73 -0.46; C -1.76 2.44 0.39; H -2.06 2.19 -0.63; H 1.74 2.54 0.37; H 3.41 -0.91 0.94; H -2.27 1.16 2.66; H -1.32 3.44 0.42; H -2.64 2.41 1.04; H 4.60 1.20 0.51; H 2.90 3.24 2.06", "rates": {"25 °C": {"log10_prefactor_per_s": 14.7, "log10_rate_once_there_per_s": -15.2, "log10_rate_at_1_bar_per_s": -23.2, "its_range_over_the_methods": [-30.0, -23.2], "free_energy_of_reaction_eV": -1.14}, "400 °C": {"log10_prefactor_per_s": 13.5, "log10_rate_once_there_per_s": 0.2, "log10_rate_at_1_bar_per_s": -8.2, "its_range_over_the_methods": [-11.2, -8.2], "free_energy_of_reaction_eV": -1.05}, "900 °C": {"log10_prefactor_per_s": 13.1, "log10_rate_once_there_per_s": 5.5, "log10_rate_at_1_bar_per_s": -2.8, "its_range_over_the_methods": [-4.6, -2.8], "free_energy_of_reaction_eV": -0.92}}}}, {"cell": 3, "atoms_M_and_X": [36, 84], "chosen_for": "low products", "outcome": "The path has one saddle. The barrier counts from another minimum of the molecule's, which lies 0.34 eV under the path's start.", "over_the_free_gas_and_the_bare_film_eV": {"before the top": {"r²SCAN+rVV10": -0.28, "r²SCAN": 0.11, "rev-vdW-DF2": -0.15, "PBE0-D3(BJ)": -0.28}, "top": {"r²SCAN+rVV10": 2.28, "r²SCAN": 2.68, "rev-vdW-DF2": 2.31, "PBE0-D3(BJ)": 2.36}, "products": {"r²SCAN+rVV10": -1.48, "r²SCAN": -1.39, "rev-vdW-DF2": -1.39, "PBE0-D3(BJ)": -1.35}}, "barrier_eV": {"r²SCAN+rVV10": 2.56, "r²SCAN": 2.58, "rev-vdW-DF2": 2.46, "PBE0-D3(BJ)": 2.64}, "r²SCAN+rVV10": {"zero-point_energies_to_add_eV": {"before the top": 0.07, "top": -0.04, "products": -0.02}, "top's_imaginary_wavenumber_with_the_rest_of_the_film_held_per_cm": 883, "bare_film": {"M's_neighbours_Å": "C 1.84, C 1.87, C 1.88, C 1.89", "X's_neighbours_Å": "H 1.09, H 1.10, H 1.10, Si 1.89", "angles_at_X_from_M_degrees": [104, 109, 122], "distances_Å": {"M–X": 1.89}, "Bader_charges": {"M": 2.79, "X": -0.72}, "gap_at_Γ_eV": {"r²SCAN+rVV10": 2.92, "PBE0-D3(BJ)": 4.32}}, "before the top": {"distances_Å": {"M–X": 1.89, "M–Y": 5.97, "Y–H": 0.97, "X–H": 5.28}, "Bader_charges": {"M": 2.78, "X": -0.69, "Y": -1.2, "H": 0.61}, "Y's_neighbours_Å": "H 0.97, C 1.42", "gap_at_Γ_eV": {"r²SCAN+rVV10": 2.94, "PBE0-D3(BJ)": 4.33}}, "top": {"distances_Å": {"M–X": 2.34, "M–Y": 2.07, "Y–H": 1.15, "X–H": 1.38}, "Bader_charges": {"M": 2.74, "X": -0.52, "Y": -1.25, "H": 0.46}, "gap_at_Γ_eV": {"r²SCAN+rVV10": 2.89, "PBE0-D3(BJ)": 4.29}}, "products": {"distances_Å": {"M–Y": 1.66}, "Bader_charges": {"M": 2.92, "Y": -1.4}, "Y's_neighbours_Å": "C 1.42, Si 1.66", "gap_at_Γ_eV": {"r²SCAN+rVV10": 2.93, "PBE0-D3(BJ)": 4.33}}, "atoms_about_M_at_the_top_Å": "Si(M) 0.00 0.00 0.00; C 1.10 -0.03 -1.45; C 1.09 0.06 1.55; H(H) -1.15 -1.47 -0.34; C -0.78 1.71 0.25; O(Y) -1.80 -0.64 -0.79; C(X) -0.08 -2.34 -0.16; H 0.11 2.34 0.01; H 1.89 -0.76 -1.20; H 0.64 -0.40 -2.37; H -1.47 1.92 -0.57; H 0.98 -2.41 0.07; H -0.17 -2.61 -1.22; H -1.81 -1.61 1.59; Si -0.34 0.01 2.88; C -2.03 -1.05 -2.14; H -1.15 -0.93 -2.76; C -2.01 -0.81 2.31; H -0.61 -3.11 0.41; H -1.74 1.59 -2.40; H 0.19 -2.82 2.06; H -3.66 0.13 -0.60; H -2.33 -2.11 -2.15; H -2.85 -0.45 -2.55; C -4.21 0.64 0.20; H 1.36 -4.69 -0.27", "rates": {"25 °C": {"log10_prefactor_per_s": 13.7, "log10_rate_once_there_per_s": -29.5, "log10_rate_at_1_bar_per_s": -34.6, "its_range_over_the_methods": [-41.5, -34.6], "free_energy_of_reaction_eV": -1.4}, "400 °C": {"log10_prefactor_per_s": 12.7, "log10_rate_once_there_per_s": -6.5, "log10_rate_at_1_bar_per_s": -13.5, "its_range_over_the_methods": [-16.5, -13.5], "free_energy_of_reaction_eV": -1.28}, "900 °C": {"log10_prefactor_per_s": 12.3, "log10_rate_once_there_per_s": 1.3, "log10_rate_at_1_bar_per_s": -6.1, "its_range_over_the_methods": [-7.8, -6.1], "free_energy_of_reaction_eV": -1.13}}}}, {"cell": 4, "atoms_M_and_X": [10, 83], "chosen_for": "being typical", "outcome": "The path has one saddle. The barrier counts from another minimum of the molecule's, which lies 0.68 eV under the path's start.", "over_the_free_gas_and_the_bare_film_eV": {"before the top": {"r²SCAN+rVV10": 0.46, "r²SCAN": 0.89, "rev-vdW-DF2": 0.62, "PBE0-D3(BJ)": 0.44}, "top": {"r²SCAN+rVV10": 2.63, "r²SCAN": 3.06, "rev-vdW-DF2": 2.63, "PBE0-D3(BJ)": 2.71}, "products": {"r²SCAN+rVV10": -1.18, "r²SCAN": -1.09, "rev-vdW-DF2": -1.08, "PBE0-D3(BJ)": -1.07}}, "barrier_eV": {"r²SCAN+rVV10": 2.17, "r²SCAN": 2.17, "rev-vdW-DF2": 2.02, "PBE0-D3(BJ)": 2.27}, "r²SCAN+rVV10": {"zero-point_energies_to_add_eV": {"before the top": 0.1, "top": -0.05, "products": 0.0}, "top's_imaginary_wavenumber_with_the_rest_of_the_film_held_per_cm": 913, "bare_film": {"M's_neighbours_Å": "C 1.89, C 1.92, C 1.93, C 1.93", "X's_neighbours_Å": "H 1.09, H 1.10, H 1.10, Si 1.89", "angles_at_X_from_M_degrees": [111, 111, 112], "distances_Å": {"M–X": 1.89}, "Bader_charges": {"M": 2.72, "X": -0.7}, "gap_at_Γ_eV": {"r²SCAN+rVV10": 3.24, "PBE0-D3(BJ)": 4.67}}, "before the top": {"distances_Å": {"M–X": 1.87, "M–Y": 4.25, "Y–H": 0.97, "X–H": 3.47}, "Bader_charges": {"M": 2.73, "X": -0.77, "Y": -1.18, "H": 0.6}, "Y's_neighbours_Å": "H 0.97, C 1.42", "gap_at_Γ_eV": {"r²SCAN+rVV10": 3.24, "PBE0-D3(BJ)": 4.67}}, "top": {"distances_Å": {"M–X": 2.48, "M–Y": 2.01, "Y–H": 1.13, "X–H": 1.43}, "Bader_charges": {"M": 2.65, "X": -0.45, "Y": -1.27, "H": 0.5}, "gap_at_Γ_eV": {"r²SCAN+rVV10": 3.23, "PBE0-D3(BJ)": 4.65}}, "products": {"distances_Å": {"M–Y": 1.66}, "Bader_charges": {"M": 2.85, "Y": -1.4}, "Y's_neighbours_Å": "C 1.42, Si 1.66", "gap_at_Γ_eV": {"r²SCAN+rVV10": 3.24, "PBE0-D3(BJ)": 4.67}}, "atoms_about_M_at_the_top_Å": "Si(M) 0.00 0.00 0.00; C -0.74 1.73 0.38; C -0.17 -0.11 -1.93; C 1.89 -0.31 0.29; H(H) -1.20 -1.04 1.13; O(Y) -0.46 -0.60 1.86; H 1.50 1.46 -1.18; H -1.82 1.54 0.54; H 0.34 0.78 -2.31; C(X) -1.71 -1.80 0.03; H 2.34 0.64 0.61; H 2.00 -0.96 1.17; H 0.82 -2.36 -0.67; H -1.55 -2.05 -1.02; H 1.38 0.30 2.61; H -2.74 0.05 -1.18; C 0.13 -1.75 2.43; H 0.26 -2.55 1.69; H -2.76 -1.52 0.15; H -1.54 -2.72 0.61; H 1.11 -1.49 2.85; H -0.51 -2.10 3.24; H -1.35 -2.54 -2.74; H -1.95 0.36 3.48; H -2.74 -2.02 3.08; H -2.46 -4.51 -0.11", "rates": {"25 °C": {"log10_prefactor_per_s": 15.2, "log10_rate_once_there_per_s": -21.5, "log10_rate_at_1_bar_per_s": -40.4, "its_range_over_the_methods": [-47.6, -40.4], "free_energy_of_reaction_eV": -1.05}, "400 °C": {"log10_prefactor_per_s": 14.1, "log10_rate_once_there_per_s": -2.2, "log10_rate_at_1_bar_per_s": -16.0, "its_range_over_the_methods": [-19.2, -16.0], "free_energy_of_reaction_eV": -0.89}, "900 °C": {"log10_prefactor_per_s": 13.7, "log10_rate_once_there_per_s": 4.4, "log10_rate_at_1_bar_per_s": -7.4, "its_range_over_the_methods": [-9.3, -7.4], "free_energy_of_reaction_eV": -0.67}}}}, {"cell": 5, "atoms_M_and_X": [27, 84], "chosen_for": "being typical", "outcome": "The path has one saddle. The barrier counts from another minimum of the molecule's, which lies 0.11 eV under the path's start. That minimum was found close by in another search, which may not be among these runs.", "over_the_free_gas_and_the_bare_film_eV": {"before the top": {"r²SCAN+rVV10": 0.17, "r²SCAN": 0.56, "rev-vdW-DF2": 0.35, "PBE0-D3(BJ)": 0.11}, "top": {"r²SCAN+rVV10": 2.8, "r²SCAN": 3.23, "rev-vdW-DF2": 2.78, "PBE0-D3(BJ)": 2.88}, "products": {"r²SCAN+rVV10": -1.31, "r²SCAN": -1.21, "rev-vdW-DF2": -1.18, "PBE0-D3(BJ)": -1.17}}, "barrier_eV": {"r²SCAN+rVV10": 2.64, "r²SCAN": 2.67, "rev-vdW-DF2": 2.43, "PBE0-D3(BJ)": 2.77}, "r²SCAN+rVV10": {"zero-point_energies_to_add_eV": {"before the top": 0.1, "top": -0.01, "products": 0.0}, "top's_imaginary_wavenumber_with_the_rest_of_the_film_held_per_cm": 947, "bare_film": {"M's_neighbours_Å": "C 1.86, C 1.86, C 1.90, C 1.92", "X's_neighbours_Å": "H 1.09, H 1.10, H 1.10, Si 1.86", "angles_at_X_from_M_degrees": [107, 113, 114], "distances_Å": {"M–X": 1.86}, "Bader_charges": {"M": 2.75, "X": -0.76}, "gap_at_Γ_eV": {"r²SCAN+rVV10": 2.84, "PBE0-D3(BJ)": 4.35}}, "before the top": {"distances_Å": {"M–X": 1.87, "M–Y": 5.51, "Y–H": 0.97, "X–H": 4.14}, "Bader_charges": {"M": 2.74, "X": -0.75, "Y": -1.2, "H": 0.61}, "Y's_neighbours_Å": "H 0.97, C 1.41", "gap_at_Γ_eV": {"r²SCAN+rVV10": 2.78, "PBE0-D3(BJ)": 4.28}}, "top": {"distances_Å": {"M–X": 2.31, "M–Y": 1.96, "Y–H": 1.11, "X–H": 1.47}, "Bader_charges": {"M": 2.66, "X": -0.51, "Y": -1.28, "H": 0.52}, "gap_at_Γ_eV": {"r²SCAN+rVV10": 2.85, "PBE0-D3(BJ)": 4.35}}, "products": {"distances_Å": {"M–Y": 1.64}, "Bader_charges": {"M": 2.89, "Y": -1.41}, "Y's_neighbours_Å": "C 1.41, Si 1.64", "gap_at_Γ_eV": {"r²SCAN+rVV10": 2.87, "PBE0-D3(BJ)": 4.37}}, "atoms_about_M_at_the_top_Å": "Si(M) 0.00 0.00 0.00; C 1.69 0.63 0.54; C -0.37 1.63 -0.94; H(H) -1.19 -0.66 1.36; C 0.75 -1.35 -1.20; O(Y) -1.14 -1.48 0.61; C(X) -1.44 0.76 1.63; Si 1.55 1.84 -0.85; H -0.95 1.71 1.79; H -2.35 0.93 1.05; Si -0.16 1.08 -2.71; C -2.53 -1.64 0.25; Si 1.29 -2.77 -0.14; H -2.76 -1.14 -0.69; H 0.00 0.66 3.05; H -1.78 0.39 2.62; H 0.70 2.80 1.74; C 1.07 0.50 3.19; H -3.12 -1.20 1.05; Si 1.12 -1.36 3.09; H -1.52 -2.84 -1.67; H -0.28 -1.87 3.18; H 0.24 -3.81 0.09; H -2.75 -2.70 0.17; H -2.10 -2.65 2.47; H -2.33 2.87 2.57; H -4.21 0.63 2.48", "rates": {"25 °C": {"log10_prefactor_per_s": 14.1, "log10_rate_once_there_per_s": -30.4, "log10_rate_at_1_bar_per_s": -44.1, "its_range_over_the_methods": [-51.3, -43.7], "free_energy_of_reaction_eV": -1.18}, "400 °C": {"log10_prefactor_per_s": 13.2, "log10_rate_once_there_per_s": -6.6, "log10_rate_at_1_bar_per_s": -17.9, "its_range_over_the_methods": [-21.0, -17.7], "free_energy_of_reaction_eV": -1.02}, "900 °C": {"log10_prefactor_per_s": 12.9, "log10_rate_once_there_per_s": 1.5, "log10_rate_at_1_bar_per_s": -8.7, "its_range_over_the_methods": [-10.6, -8.6], "free_energy_of_reaction_eV": -0.79}}}}], "run_times": ["r²SCAN+rVV10 relaxation of the film alone, in VASP, 5 runs (144 atoms): 176 to 213 s each on 16 vCPUs (AMD EPYC, Intel Xeon).", "a search for the reaction's paths with the learned potential PET-MAD and D3(BJ), 5 runs (150 atoms): 554 to 842 s each on 8 vCPUs (Intel Xeon).", "r²SCAN+rVV10 search for the saddle and its two sides, in VASP, with the learned potential PET-MAD choosing the steps, 6 runs (150 atoms): 1,702 to 3,197 s each on 16 vCPUs (AMD EPYC, Intel Xeon).", "r²SCAN+rVV10 relaxation of the products, in VASP, with the learned potential PET-MAD choosing the steps, 12 runs (145 atoms): 152 to 494 s each on 16 vCPUs (AMD EPYC, Intel Xeon).", "single points in r²SCAN+rVV10, then rev-vdW-DF2, then r²SCAN, then PBE0-D3(BJ), in VASP, 25 runs (5 to 150 atoms): 166 to 1,797 s each on 16 vCPUs (AMD EPYC, Intel Xeon).", "r²SCAN+rVV10 vibrations of the reacting atoms, by finite differences, in VASP, 24 runs (144 to 150 atoms): 909 to 4,253 s each on 16 vCPUs (AMD EPYC, Intel Xeon).", "r²SCAN+rVV10 single points with no spin, opposed spins and as a triplet, in VASP, 12 runs (145 to 150 atoms): 349 to 1,199 s each on 16 vCPUs (AMD EPYC, Intel Xeon).", "r²SCAN+rVV10 relaxation of the film once the gas is taken out, in VASP, with the learned potential PET-MAD choosing the steps, 6 runs (144 atoms): 219 to 412 s each on 16 vCPUs (AMD EPYC, Intel Xeon).", "r²SCAN+rVV10 relaxation and vibrations of the free gas, in VASP, 2 runs (5 to 6 atoms): 632 to 964 s each on 16 vCPUs (AMD EPYC, Intel Xeon)."]}